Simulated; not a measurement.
{"reaction": "[Cu(H₂O)₄]⁺ + C₆H₅N₃ ⇌ [Cu(C₆H₅N₃)(H₂O)₂]⁺ + 2 H₂O", "what": "Binding of C₆H₅N₃, to give Cu(I) with 1 × benzotriazole, at a net charge of +1", "ligand": {"name": "benzotriazole", "as_a_neutral_molecule": "C₆H₅N₃", "SMILES_without_its_movable_protons,_and_with_its_donors_numbered": "c12ccccc1[n-:1][n:2][n:3]2"}, "about": "An equilibrium in water at 25 °C and infinite dilution, of the sort that decides what wet etches, cleans and polishes dissolve and keep in solution. A complex here has one central atom, and is given in its lowest form found, with whatever number of bound waters that has. Ions and ligands are crossed to fill series, so many of these species would really precipitate, polymerise or react further, or form too slowly to be seen, and none of that is considered.", "series": ["Binding of C₆H₅N₃, to give M(I) with 1 × benzotriazole, at a net charge of +1", "Binding of L, with a charge of 0, to give Cu(I) with 1 × L, at a net charge of +1", "Binding of C₆H₅N₃, to give Cu(I) with n × benzotriazole, at a net charge of +1"], "method": {"solvent": "There are two models of the water, both inside a continuum. The fuller one gives each solute 12 explicit outer waters, beyond any that are bound to its centre. The other has no outer waters. The continuum has no hydrogen bonds, and hydrates small or highly charged ions too weakly, so without outer waters a reaction that neutralises charge is often too favourable by many powers of ten.", "structures": "The learned potential OrbMol-v2, with a cheap continuum and corrections from DFT, searched the number of bound waters, the donors, the protons' places, the shape and the conformation. The lowest forms were then relaxed in B3LYP-D4 by PySCF, in C-PCM water with SMD's radii, with def2-SVP on H to F, def2-TZVP on heavier atoms (less the main groups' f functions), and diffuse functions on N, chalcogens and halogens. They were ranked by their free energy in ωB97M-V, the main method, less 8 kJ/mol for each bound water, which is our estimate of its gain from outer waters. The lowest was given outer waters, as were any close second and any likely form with one or two more bound waters, which may last only among outer ones. The lowest of those was then taken, by that method and the potential's vibrations, or by DFT's own where those were in doubt. It's used in every method. The model with no outer waters uses the form from which that cluster was begun, which needn't be its own lowest. Except under its clusters, a species is described below as it is with no outer waters.", "outer_waters": "The learned potential searched about 250 arrangements of the outer waters on that form, and B3LYP-D4 relaxed the whole of the likeliest cluster in which the solute keeps its protons and ligands. Its vibrations are from one-sided differences of DFT's forces, less the potential's estimate of their anharmonic error. A solute X has the chemical potential of X(H₂O)₁₂, less that of (H₂O)₁₂ at a twelfth of the liquid's concentration. One minimum so stands for the liquid's many arrangements. Bound waters may come off as it relaxes, which leaves more than 12 outer ones, and those further ones are subtracted at water's own chemical potential. The solute's conformation isn't searched again among the waters, so it may keep an inner hydrogen bond that they would really open. A free ligand, or an ion with only water's ligands, usually has the mean of two or three independent searches. Any CCSD(T) value with outer waters is ωB97M-V's, plus what CCSD(T) changes in the reaction without them, in which each proton is for this counted as H₃O⁺ less H₂O. There is none if a species has another form among the waters.", "free_energies": "All methods share the terms for nuclear motion: a rigid rotor with B3LYP-D4's unscaled harmonic vibrations, from differences of its forces, with Grimme's free-rotor entropy for modes under about 100 cm⁻¹. Small imaginary wavenumbers, which waters' nearly free turns often give, count as real. The terms include the spin's multiplicity and the symmetry number, which for a complex and its clusters is that of its donors on the nearest ideal polyhedron, halved if it's chiral and its ligand isn't. A linear complex has the whole molecule's, if that is larger. Other forms, conformers and orbital degeneracy aren't counted. Solutes are at 1 mol/L, and water is the pure liquid.", "energies": "Final energies are single points by PySCF, in the def2-TZVPD basis with density fitting, in SMD's continuum of water at 25 °C, with SMD18's radii for Br and I and at least 2 Å for each metal. Elements past Kr have def2's scalar-relativistic core potentials, and there is no other relativity, no spin–orbit coupling and no counterpoise correction. The second continuum is C-PCM, with 1.2 times the van der Waals radii (1.32 Å for H, and at least 2.4 Å for metals) and no surface tensions. The values in a vacuum are on the same structures. There most ions with two or more negative charges don't bind their last electrons, which only the basis holds in. CCSD(T) is a composite estimate of its basis limit in a vacuum, with ωB97M-V's solvation energy added: Hartree–Fock in quadruple zeta, MP2's correlation extrapolated from triple and quadruple zeta (both by PySCF), and Psi4's DLPNO-CCSD(T) less its local MP2 in triple zeta, with its normal cut-offs, but for a tight one on pairs and looser ones on triples. The bases are jun-cc-pV(n+d)Z for H, B to F and Al to Cl, cc-pwCVnZ for the d block, and aug-cc-pwCVnZ less its highest diffuse shell for the heavier p block, with core potentials from Cu on. The d block's outer cores and the heavier p block's d shells are correlated, and other cores are frozen. On 14 small reactions of ours, the local approximation was 0.014 eV (0.6% of their mean size) from canonical CCSD(T) on average, and at most 0.04 eV (3%), and bound every complex a little too weakly.", "water": "With outer waters, a water molecule's chemical potential is the step from (H₂O)₁₂ to (H₂O)₁₃, by the means of about 16 searches of each. Without them, it's that of one molecule in the continuum, at 55.34 mol/L.", "properties": "Charges, spins and Wiberg's bond orders are of ωB97M-V's orbitals in SMD, in intrinsic atomic orbitals that are built on the free atoms' Hartree–Fock orbitals. The frontier levels are that calculation's too, where the lowest empty one is often a diffuse state, and the dipole is about the centre of mass.", "tests": "Of 464 species that were searched again with twice the starts, 13 came out over 14 kJ/mol lower with outer waters, which is 2.5 powers of ten in a constant, and 13 as much higher. The largest fall was 25 kJ/mol. Of 925 searches of outer waters on ions that had several, 1 ended over 25 kJ/mol above their middle one, or the lower of two. Such a stray is left out, but wouldn't be noticed in a complex with a ligand, which nearly always has only one. In 189 reactions with no outer waters, ωB97M-V/def2-QZVPPD was 2.9 kJ/mol from the main method on average (4.2% of their free energies' mean size). In 189 reactions with no outer waters, ωB97M-V by Psi4 was 0.9 kJ/mol from the main method on average (1.3% of their free energies' mean size).", "runs": "The runs below include those on rival forms, whose warnings needn't apply to the forms that are used."}, "results": [{"model": "with 12 outer waters", "equation": "[Cu(H₂O)₄]⁺ + C₆H₅N₃ ⇌ [Cu(C₆H₅N₃)(H₂O)₂]⁺ + 2 H₂O", "known_error": "Against 553 binding constants that were measured, or follow from measured constants, ωB97M-V's values with 12 outer waters were 2.5 powers of ten off on average (50% of their mean size), with a mean error of +1.8. The other methods' average misses were: PBE0-D3(BJ) 3.3, r²SCAN-D4 2.9, CCSD(T) 2.5 (on 131). Between like-charged cases that differ only in the ion or the ligand, the 2741 changes were off by 67% of their measured mean size, and 92% of the 1754 of a power of ten or more had the right sign. Within one oxidation state, the 2708 changes were off by 67% of their measured mean size, and 92% of the 1736 of a power of ten or more had the right sign. The check of ωB97M-V, whose marks were 2 powers of ten, 50% and 85%, was missed. For the 270 with a ligand that we class, like this one, as binding by one donor, the mean error was +0.3, with a standard deviation of 1.9. For the 8 with this case's charges, the mean error was +0.3, with a standard deviation of 1.5. For the 5 with this ion, the mean error was −1.1, with a standard deviation of 1.3. Too few have this ligand to give an error for those.", "scatter": "Independent searches of one solute's outer waters scatter by about 6 kJ/mol, which here is a standard deviation of about 1.4 in the value.", "log₁₀ K of binding": {"ωB97M-V": 3.5, "PBE0-D3(BJ)": 5.4, "r²SCAN-D4": 5.9, "CCSD(T)": 6.2}, "agreement": "The 4 methods agree in sign, and span 2.7, or 77% of ωB97M-V's value. They share the structures and the model of the water, whose errors aren't in that spread."}, {"model": "with no outer waters", "equation": "[Cu(H₂O)₄]⁺ + C₆H₅N₃ ⇌ [Cu(C₆H₅N₃)(H₂O)₂]⁺ + 2 H₂O", "known_error": "Against 553 binding constants that were measured, or follow from measured constants, ωB97M-V's values with no outer waters were 9.3 powers of ten off on average (185% of their mean size), with a mean error of +9.3. The other methods' average misses were: PBE0-D3(BJ) 10.0, r²SCAN-D4 10.1, LC-ωPBE-D3(BJ) 10.4, CCSD(T) 9.1 (on 188). Between like-charged cases that differ only in the ion or the ligand, the 2741 changes were off by 121% of their measured mean size, and 93% of the 1754 of a power of ten or more had the right sign. Within one oxidation state, the 2708 changes were off by 120% of their measured mean size, and 93% of the 1736 of a power of ten or more had the right sign. The check of ωB97M-V, whose marks were 2 powers of ten, 50% and 85%, was missed. For the 270 with a ligand that we class, like this one, as binding by one donor, the mean error was +6.9, with a standard deviation of 5.1. For the 8 with this case's charges, the mean error was +3.2, with a standard deviation of 1.3. For the 5 with this ion, the mean error was +1.9, with a standard deviation of 2.8. Too few have this ligand to give an error for those.", "log₁₀ K of binding": {"ωB97M-V": 4.9, "PBE0-D3(BJ)": 6.3, "r²SCAN-D4": 7.4, "LC-ωPBE-D3(BJ)": 7.1, "CCSD(T)": 7.6}, "agreement": "The 5 methods agree in sign, and span 2.7, or 55% of ωB97M-V's value. They share the structures and the model of the water, whose errors aren't in that spread.", "in_another_continuum": {"ωB97M-V in C-PCM": 4.4}}], "free_energy's_parts_kJ_per_mol": {"ωB97M-V energy in a vacuum": -47.1, "ωB97M-V SMD solvation": 22.0, "B3LYP-D4 nuclear motion, with spin and symmetry": -3.0, "total with no outer waters": -28.2, "ωB97M-V change to the model with outer waters": 8.3, "total with 12 outer waters": -19.8}, "species": [{"species": "[Cu(H₂O)₄]⁺", "spin": "singlet", "coordination_number": 4, "shape": "tetrahedral", "bonds_to_the_centre": [{"donor": "H₂O", "B3LYP-D4_lengths_Å": [2.13, 2.135, 2.158, 2.171], "ωB97M-V_bond_orders": [0.12, 0.11, 0.1, 0.1]}], "ωB97M-V_charges_e": {"Cu": 0.76, "H₂O, on average": 0.06}, "most_positive_proton": {"on": "O", "ωB97M-V_charge_e": 0.43, "B3LYP-D4_bond_length_Å": 0.97}, "ωB97M-V_levels_eV": {"highest filled": -8.526, "lowest empty": 0.333}, "ωB97M-V_dipole_D": 4.19, "ωB97M-V_SMD_solvation_energy_kJ_per_mol": -285.2, "CCSD_T1_diagnostic": 0.0129, "B3LYP-D4_zero_point_energy_kJ_per_mol": 247.7, "B3LYP-D4_symmetric_stretch_of_the_bonds_to_the_centre_cm⁻¹": 277, "symmetry_number": 12, "searched": {"relaxations by the learned potential": 264, "constitutions ranked by DFT": 9, "forms that DFT began to relax": 6}, "other_forms": [{"form": "[Cu(H₂O)₃]⁺", "spin": "singlet", "shape": "T-shaped", "donors": {"H₂O": 3}, "free_energy_above_it_with_no_outer_waters_kJ_per_mol": {"ωB97M-V": -3.2, "PBE0-D3(BJ)": -3.8, "r²SCAN-D4": -4.4, "LC-ωPBE-D3(BJ)": -6.5}}, {"form": "[Cu(H₂O)₂]⁺", "spin": "singlet", "shape": "linear", "donors": {"H₂O": 2}, "free_energy_above_it_with_no_outer_waters_kJ_per_mol": {"ωB97M-V": -0.9, "PBE0-D3(BJ)": -2.3, "r²SCAN-D4": 0.8, "LC-ωPBE-D3(BJ)": -6.2}}], "forms_compared_with_outer_waters": {"about": "Each is from its own search, and as DFT left it. Their free energies are by ωB97M-V and the learned potential's vibrations, and are unsure by about 10 kJ/mol. ", "forms": [{"form": "[Cu(H₂O)₄]⁺", "spin": "singlet", "shape": "tetrahedral", "donors": {"H₂O": 4}, "free_energy_kJ_per_mol": 0}, {"form": "[Cu(H₂O)₃]⁺", "spin": "singlet", "shape": "trigonal planar", "donors": {"H₂O": 3}, "free_energy_kJ_per_mol": 6}]}, "its_clusters_with_outer_waters": [{"hydrogen_bonds_given_to_the_outer_waters": 8, "hydrogen_bonds_taken_from_them": 4, "ωB97M-V_charge_on_them_e": 0.31, "B3LYP-D4_bonds_to_the_centre_Å": {"H₂O": [2.062, 2.175, 2.176, 2.201]}, "ωB97M-V_chemical_potential_less_that_with_no_outer_waters_kJ_per_mol": -1.8}, {"hydrogen_bonds_given_to_the_outer_waters": 8, "hydrogen_bonds_taken_from_them": 4, "ωB97M-V_charge_on_them_e": 0.32, "B3LYP-D4_bonds_to_the_centre_Å": {"H₂O": [2.064, 2.183, 2.183, 2.208]}, "ωB97M-V_chemical_potential_less_that_with_no_outer_waters_kJ_per_mol": -3.8}]}, {"species": "C₆H₅N₃", "spin": "singlet", "the_ligands'_movable_protons_are_on": {"ring N (like atom 1)": 1}, "most_positive_proton": {"on": "N", "ωB97M-V_charge_e": 0.377, "B3LYP-D4_bond_length_Å": 1.019}, "ωB97M-V_most_negative_donor's_charge_e": -0.27, "ωB97M-V_levels_eV": {"highest filled": -8.981, "lowest empty": 0.652}, "ωB97M-V_dipole_D": 5.94, "ωB97M-V_SMD_solvation_energy_kJ_per_mol": -43.2, "CCSD_T1_diagnostic": 0.0121, "B3LYP-D4_zero_point_energy_kJ_per_mol": 279.1, "symmetry_number": 1, "searched": {"relaxations by the learned potential": 176, "constitutions ranked by DFT": 2, "forms that DFT began to relax": 2}, "its_clusters_with_outer_waters": [{"hydrogen_bonds_given_to_the_outer_waters": 1, "hydrogen_bonds_taken_from_them": 2, "ωB97M-V_charge_on_them_e": -0.08, "ωB97M-V_chemical_potential_less_that_with_no_outer_waters_kJ_per_mol": 19.0}, {"hydrogen_bonds_given_to_the_outer_waters": 1, "hydrogen_bonds_taken_from_them": 2, "ωB97M-V_charge_on_them_e": -0.08, "ωB97M-V_chemical_potential_less_that_with_no_outer_waters_kJ_per_mol": 19.6}, {"hydrogen_bonds_given_to_the_outer_waters": 1, "hydrogen_bonds_taken_from_them": 2, "ωB97M-V_charge_on_them_e": -0.07, "ωB97M-V_chemical_potential_less_that_with_no_outer_waters_kJ_per_mol": 11.4}]}, {"species": "[Cu(C₆H₅N₃)(H₂O)₂]⁺", "spin": "singlet", "coordination_number": 3, "shape": "distorted T-shaped", "opposite_each_other": ["H₂O and ring N (like atom 1) of C₆H₅N₃"], "bonds_to_the_centre": [{"donor": "ring N (like atom 1) of C₆H₅N₃", "B3LYP-D4_lengths_Å": [1.912], "ωB97M-V_bond_orders": [0.27]}, {"donor": "H₂O", "B3LYP-D4_lengths_Å": [1.984, 2.258], "ωB97M-V_bond_orders": [0.16, 0.07]}], "ωB97M-V_charges_e": {"Cu": 0.74, "C₆H₅N₃": 0.13, "H₂O, on average": 0.07}, "the_ligands'_movable_protons_are_on": {"ring N (like atom 1)": 1}, "most_positive_proton": {"on": "O", "ωB97M-V_charge_e": 0.441, "B3LYP-D4_bond_length_Å": 0.971}, "ωB97M-V_levels_eV": {"highest filled": -8.99, "lowest empty": 0.263}, "ωB97M-V_dipole_D": 3.68, "ωB97M-V_SMD_solvation_energy_kJ_per_mol": -244.9, "CCSD_T1_diagnostic": 0.0147, "B3LYP-D4_zero_point_energy_kJ_per_mol": 409.4, "symmetry_number": 1, "searched": {"relaxations by the learned potential": 660, "constitutions ranked by DFT": 48, "forms that DFT began to relax": 10}, "other_forms": [{"form": "[Cu(C₆H₅N₃)(H₂O)₃]⁺", "spin": "singlet", "shape": "tetrahedral", "donors": {"ring N (like atom 1) of C₆H₅N₃": 1, "H₂O": 3}, "the_ligands'_movable_protons_are_on": {"ring N (like atom 1)": 1}, "free_energy_above_it_with_no_outer_waters_kJ_per_mol": {"ωB97M-V": 8.5, "PBE0-D3(BJ)": 9.3, "r²SCAN-D4": 3.8, "LC-ωPBE-D3(BJ)": 11.4}}, {"form": "[Cu(C₆H₅N₃)(H₂O)]⁺", "spin": "singlet", "shape": "linear", "donors": {"ring N (like atom 1) of C₆H₅N₃": 1, "H₂O": 1}, "the_ligands'_movable_protons_are_on": {"ring N (like atom 1)": 1}, "free_energy_above_it_with_no_outer_waters_kJ_per_mol": {"ωB97M-V": 2.3, "PBE0-D3(BJ)": 0.8, "r²SCAN-D4": 7.0, "LC-ωPBE-D3(BJ)": 0.0}}], "B3LYP-D4_harmonic_wavenumbers_cm⁻¹": "10 17 54 73 82 93 122 127 196 224 233 290 304 383 392 408 444 444 549 578 587 636 652 695 772 794 799 886 916 989 1013 1030 1057 1128 1144 1171 1260 1302 1322 1346 1422 1432 1482 1540 1575 1583 1648 1679 3193 3203 3213 3222 3572 3748 3760 3820 3838", "B3LYP-D4_atoms_Å": "Cu 0.000 0.000 0.000; C -0.812 3.720 -1.574; C -1.238 4.557 -2.618; C -1.601 3.919 -3.794; C -1.547 2.505 -3.937; C -1.127 1.682 -2.904; C -0.756 2.318 -1.706; N -0.300 1.820 -0.505; N -0.083 2.806 0.323; N -0.382 3.939 -0.296; H -1.277 5.641 -2.505; H -1.940 4.519 -4.642; H -1.846 2.062 -4.889; H -1.081 0.596 -3.002; O 0.647 -0.059 2.163; O 0.160 -1.971 -0.160; H -0.273 4.825 0.199; H 1.430 -0.611 2.324; H 0.892 0.820 2.493; H -0.078 -2.472 0.639; H -0.322 -2.395 -0.888", "forms_compared_with_outer_waters": {"about": "Each is from its own search, and as DFT left it. Their free energies are by ωB97M-V and the learned potential's vibrations, and are unsure by about 10 kJ/mol. ", "forms": [{"form": "[Cu(C₆H₅N₃)(H₂O)₂]⁺", "spin": "singlet", "shape": "trigonal planar", "donors": {"ring N (like atom 1) of C₆H₅N₃": 1, "H₂O": 2}, "the_ligands'_movable_protons_are_on": {"ring N (like atom 1)": 1}, "free_energy_kJ_per_mol": 0}, {"form": "[Cu(C₆H₅N₃)(H₂O)₃]⁺", "spin": "singlet", "shape": "tetrahedral", "donors": {"ring N (like atom 1) of C₆H₅N₃": 1, "H₂O": 3}, "the_ligands'_movable_protons_are_on": {"ring N (like atom 1)": 1}, "free_energy_kJ_per_mol": 5}]}, "its_clusters_with_outer_waters": [{"hydrogen_bonds_given_to_the_outer_waters": 5, "hydrogen_bonds_taken_from_them": 3, "ωB97M-V_charge_on_them_e": 0.21, "B3LYP-D4_bonds_to_the_centre_Å": {"ring N (like atom 1) of C₆H₅N₃": [1.93], "H₂O": [1.978, 2.195]}, "ωB97M-V_chemical_potential_less_that_with_no_outer_waters_kJ_per_mol": 4.1}], "the_first_cluster's_B3LYP-D4_atoms_Å": "Cu 0.000 0.000 0.000; C -0.471 3.692 -1.786; C -0.577 4.492 -2.938; C -0.548 3.818 -4.148; C -0.419 2.402 -4.226; C -0.317 1.615 -3.091; C -0.345 2.289 -1.857; N -0.263 1.827 -0.565; N -0.327 2.847 0.251; N -0.452 3.962 -0.449; H -0.675 5.576 -2.876; H -0.625 4.388 -5.077; H -0.401 1.930 -5.210; H -0.217 0.530 -3.141; O 0.745 -0.154 2.059; O 0.086 -1.874 -0.628; H -0.530 4.882 0.065; H 1.729 -0.187 1.938; H 0.554 0.710 2.496; H 0.273 -2.636 -0.021; H -0.479 -2.166 -1.393; O -0.718 6.269 0.955; H -1.407 6.108 1.653; H 0.083 6.522 1.439; O 3.421 -2.809 0.353; H 2.573 -3.214 0.645; H 3.233 -2.491 -0.556; O 3.373 -0.334 1.437; H 3.466 -1.274 1.118; H 4.078 -0.195 2.087; O -1.225 -2.380 -2.892; H -1.455 -3.303 -3.081; H -0.477 -2.166 -3.505; O 0.888 -3.745 1.119; H 0.606 -4.671 1.077; H 0.583 -3.395 1.998; O 0.085 2.368 2.973; H -0.043 2.657 2.035; H 0.867 2.848 3.285; O -2.147 3.476 4.177; H -1.361 3.036 3.773; H -2.860 2.821 4.119; O 0.969 -1.612 -4.365; H 1.326 -2.269 -4.981; H 1.618 -1.573 -3.620; O 0.053 -2.457 3.335; H 0.607 -2.561 4.123; H 0.292 -1.570 2.964; O -2.652 5.796 2.807; H -3.509 5.701 2.365; H -2.509 4.937 3.282; O 3.237 0.933 -1.035; H 2.486 1.546 -1.035; H 3.303 0.606 -0.107; O 2.467 -1.539 -2.049; H 2.756 -0.629 -1.794; H 1.627 -1.663 -1.550"}], "run_times": ["a search by a learned potential (OrbMol-v2, with a cheap continuum), with single points by B3LYP-D4 in C-PCM water in PySCF, 3 runs (3 to 16 atoms): 18 to 173 s each on 8 vCPUs (AMD EPYC).", "relaxation of the likeliest forms by B3LYP-D4 in C-PCM water, in PySCF, 3 runs (3 to 14 atoms): 17 to 305 s each on 4 vCPUs (AMD EPYC).", "a search by a learned potential (OrbMol-v2, with a cheap continuum), with single points and forces by B3LYP-D4 in C-PCM water in PySCF (13 atoms): 83 s on 8 vCPUs (AMD EPYC).", "vibrations by B3LYP-D4 in C-PCM water, in PySCF, 5 runs (3 to 14 atoms): 5 to 401 s each on 4 vCPUs (AMD EPYC).", "def2-TZVPD single points in PySCF, in four functionals in SMD water, and in ωB97M-V also in C-PCM and a vacuum, 9 runs (3 to 24 atoms): 11 to 1,371 s each on 4 vCPUs (AMD EPYC, Intel Xeon).", "a search of outer waters by a learned potential (OrbMol-v2, with a cheap continuum), 9 runs (46 to 60 atoms): 643 to 1,389 s each on 32 vCPUs (AMD EPYC).", "relaxation with outer waters by B3LYP-D4 in C-PCM water, in PySCF, 9 runs (46 to 60 atoms): 387 to 1,221 s each on 16 vCPUs (AMD EPYC, Intel Xeon).", "def2-TZVPD single points in PySCF, in three functionals in SMD water, 7 runs (46 to 50 atoms): 637 to 1,136 s each on 16 vCPUs (AMD EPYC, Intel Xeon).", "vibrations with outer waters by B3LYP-D4 in C-PCM water, in PySCF, 13 runs (49 to 57 atoms): 1,050 to 2,744 s each on 32 vCPUs (AMD EPYC, Intel Xeon).", "a search by a learned potential (OrbMol-v2, with a cheap continuum), with single points by B3LYP-D4 in C-PCM water in PySCF (24 atoms): 510 s on 16 vCPUs (AMD EPYC).", "relaxation of the likeliest forms by B3LYP-D4 in C-PCM water, in PySCF, 2 runs (24 atoms): 271 to 1,062 s each on 8 vCPUs (AMD EPYC).", "a search by a learned potential (OrbMol-v2, with a cheap continuum), with single points and forces by B3LYP-D4 in C-PCM water in PySCF, 2 runs (24 atoms): 455 to 485 s each on 16 vCPUs (AMD EPYC).", "vibrations by B3LYP-D4 in C-PCM water, in PySCF, 3 runs (18 to 24 atoms): 319 to 826 s each on 16 vCPUs (AMD EPYC, Intel Xeon).", "def2-TZVPD single points in PySCF, in three functionals in SMD water, 2 runs (57 to 60 atoms): 1,325 to 1,637 s each on 32 vCPUs (AMD EPYC, Intel Xeon)."]}